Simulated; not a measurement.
{"formula": "BaAl3", "space_group": "P6_3/mmc", "property": "electric field gradients and quadrupole couplings", "method": {"name": "r²SCAN", "program": "dft", "known_error": "In our tests on 74 crystals, 83 quadrupole couplings of various elements lay typically 10% from the measured ones, and within 25% four times in five, though small ones can be far off."}, "notes": ["The gradients are for atoms at rest. Vzz is the tensor's principal value of largest size. A coupling is the size of eQVzz/h, for the isotope's tabulated quadrupole moment Q (Stone, IAEA, INDC(NDS)-0833, 2021)."], "caution": "Some of these results are doubtful; see the notes after them.", "values": {"sites": {"Ba": {"Vzz_1e21_V_per_m2": -2.62, "asymmetry": 0.0, "isotope": "137Ba", "quadrupole_coupling_size_MHz": 15.0, "highest_NQR_line_MHz": 7.48}, "Al": {"Vzz_1e21_V_per_m2": 0.47, "asymmetry": 0.42, "Vzz_axis": "at right angles to c", "isotope": "27Al", "quadrupole_coupling_size_MHz": 1.65, "highest_NQR_line_MHz": 0.48}}}, "structure": {"cell": {"a": 7.444, "c": 4.576}, "sites": [["Ba", "2c", "1/3", "2/3", 0.25], ["Al", "6h", 0.8767, 0.7534, 0.25]], "relaxed_in": "r²SCAN", "starting_structure": "a calculated one from the Open Quantum Materials Database"}, "ground_state": {"method": "r²SCAN", "program": "dft", "energy_above_hull_meV_per_atom": 87, "magnetic_order": "none"}, "notes_on_the_results": {"notes": ["At Al, a coarser mesh of k-points changes the gradient by 6%.", "By Löwdin's projections, Al's p orbital along the axis of Vzz holds 0.67 electrons, and the two across it 0.70 each on average. These counts move charge from anions to cations, so they compare only between sites with like neighbours, and to about 0.03 electron. In our tests an imbalance of under 0.2 electron followed the gradient poorly.", "At Ba, a coarser mesh of k-points may change the gradient by up to a quarter, or by 0.04 × 10²¹ V/m² where it is small."]}, "run_times": {"this_property": ["r²SCAN single point with electric field gradients (8 atoms, 2,178 k-points): 10 s on 16 vCPUs (Intel Xeon).", "r²SCAN single point with electric field gradients (8 atoms, 1,134 k-points): 19 s on 4 vCPUs (Intel Xeon).", "r²SCAN single point (8 atoms, 539 k-points): 16 s on 4 vCPUs (Intel Xeon).", "Together these used 5.0 vCPU-minutes."]}}